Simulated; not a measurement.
{"formula": "Tl2Cu2SnS4", "space_group": "Ibam", "property": "the gap in a hybrid whose exact exchange follows the crystal's screening at every distance", "method": {"name": "a range-separated dielectric-dependent hybrid, starting from the crystal as relaxed in r²SCAN", "program": "dft", "run_in": "DD-RSH-CAM", "by_quantity": ["band gap: DD-RSH-CAM; without spin–orbit coupling, which may invert its bands"], "in_general": "DD-RSH-CAM (Chen et al., 2018, Phys. Rev. Materials 2, 073803) has full exact exchange at short range, and at long range a share 1/ε∞, by r²SCAN. Elements beyond Ni bring spin–orbit coupling, except beside some lanthanides. Zero-point motion is omitted. On 37 semiconductors without O or Cu, at measured cells, its mean error was 0.16 eV, and plain HSE06's 0.22. Many oxides' gaps are 0.5 to 1 eV too wide. The DFT code gives the permittivity, the screening and the levels. Our own scripts fit the range, and find the band edges, taking levels between the k-mesh's points from a like hybrid of shorter range.", "caveats": ["In our tests DD-RSH-CAM gives Cu₂O its measured gap, but makes those of CuCl, CuBr and CuI 0.5 to 0.8 eV too wide."]}, "notes": ["The DFT code calculated the crystal as relaxed in r²SCAN, with no atom moved, and made its orbitals self-consistent in the dielectric-dependent hybrid DD-RSH-CAM. Here its share of exact exchange falls from 100% at short range to 10.7% at long range, and the rest is PBE's. The share is half way down when two electrons are 0.39 Å apart.", "In our tests DD-RSH-CAM gives Cu₂O its measured gap, but makes those of CuCl, CuBr and CuI 0.5 to 0.8 eV too wide."], "caution": "Some of these results are doubtful; see the notes after them.", "structure": {"cell": {"a": 5.29, "b": 11.503, "c": 13.614}, "sites": [["Tl", "8j", 0.2364, 0.3789, 0], ["Cu", "8g", 0, 0.2748, 0.25], ["Sn", "4a", 0, 0, 0.25], ["S", "16k", 0.2328, 0.1308, 0.1448]], "relaxed_in": "r²SCAN", "starting_structure": "a measured one from the Crystallography Open Database"}, "values": {"band_gap_by_DD-RSH-CAM_in_eV": null, "excess_of_the_least_direct_gap_over_the_band_gap_by_DD-RSH-CAM_in_eV": null, "electronic_permittivity_by_r²SCAN": 9.32, "inverse_range_of_the_screening_in_Å⁻¹": 1.23}, "notes_on_the_results": {"notes": ["The share at long range is the inverse of the electronic permittivity, which by perturbation theory in r²SCAN is 9.32, the mean of the principal values 9.01, 9.32 and 9.64.", "The inverse range, μ = 1.23 Å⁻¹, is fitted to the screening, as calculated at 1742 wavevectors in the random-phase approximation on r²SCAN's bands.", "Band gap in DD-RSH-CAM, without spin–orbit coupling: 1.35 eV, indirect, from a point near k = (0.35, 0, 0) to Γ. The least direct gap is 1.88 eV, at a point near k = (0.28, 0, 0). Here k is in the reciprocal axes of the conventional cell.", "The gap with the coupling isn't given. With the coupling, r²SCAN's gap is 0.32 eV, but it may be one between inverted bands, which this hybrid would misjudge. In an ordinary gap the coupling makes about the same change in r²SCAN and in the hybrid, and that couldn't be shown here."], "on_the_method": {"caveats": ["The gap with the coupling isn't given. With the coupling, r²SCAN's gap is 0.32 eV, but it may be one between inverted bands, which this hybrid would misjudge."]}}, "run_times": {"this_calculation": ["r²SCAN DFPT permittivity and Born charges with their ground state (18 atoms, 72 k-points, further k-points of its own for the field's response): 46 s on 16 vCPUs (AMD EPYC).", "RPA@r²SCAN dielectric matrix at one q-point with its ground state (18 atoms, 3 k-points, 1,728 empty bands, 150 eV screening cutoff): 37 s on 16 vCPUs (AMD EPYC).", "DD-RSH-CAM single point (18 atoms, 45 k-points): 2.2 min on 16 vCPUs (AMD EPYC).", "DD-RSH-CAM's screened stand-in single point with band energies (18 atoms, 45 k-points, bands at 10 k-points): 5.8 min on 16 vCPUs (AMD EPYC).", "Together these used 2.5 vCPU-hours."]}}